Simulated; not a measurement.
{"formula": "LaSc3Ag4", "space_group": "P4/mmm", "property": "orbital make-up of the electronic states", "method": {"name": "r²SCAN, with Löwdin's projections of the states", "program": "our DFT code", "known_error": "In our tests on 61 crystals, our DFT code and VASP agreed within 0.05 eV on a centre and 1 point on a share nine times in ten, but another choice of orbitals often changes a share by 10 to 60% of itself, and typically moves a centre by 0.1 eV, or by 0.3 for an early metal's d and 0.7 for a metal's p."}, "notes": ["Our DFT code projects the states on free atoms' orbitals, made orthogonal by Löwdin's method, and our own script averages over energy, so counts and shares are approximate.", "A shell's centre is the mean energy of the middle 80% of its filled states, over all its element's atoms, and its marks are the means around their 10% and 90% points. Its count includes its share of the bonds, so a formally empty shell has one too.", "Energies are from the Fermi level, and states are counted down to −12 eV, or −17 for La 5d and Sc 3d. A shell may have gaps between its marks, so its centre is a mean and needn't be a level. Weight in a distant band can pull a mark far out, and the centre too.", "Densities of states are of both spins, and are converged to about 5%, except beside narrow peaks and in dips. Those at the Fermi level are averaged over about 0.1 eV, so beside a steep edge they take in its tail.", "The rest of the states lies in shells that aren't named, such as most elements' outer s, or in no orbital, as between the atoms. Most metals' empty p shells aren't projected on, so their neighbours' counts and shares take in part of that weight.", "The d shells of La and Sc are wide enough to take in part of the neighbours' states, so their weight in the filled states and at the Fermi level can be too high.", "The f shell of La is empty in the free atom, so its count is mixed in from other states, and its weight in the filled states and at the Fermi level depends much on the projection."], "structure": {"cell": {"a": 4.957, "c": 7.13}, "sites": [["La", "1a", 0, 0, 0], ["Sc", "1b", 0, 0, 0.5], ["Sc", "1c", 0.5, 0.5, 0], ["Sc", "1d", 0.5, 0.5, 0.5], ["Ag", "4i", 0, 0.5, 0.2795]], "relaxed_in": "r²SCAN", "starting_structure": "a calculated one from the Alexandria database"}, "values": {"filled_shells": {"La 5d": {"electrons_per_atom": 2.6, "centre_eV": -1.91, "lower_mark_eV": -5.4, "upper_mark_eV": -0.3}, "La 4f": {"electrons_per_atom": 0.2, "centre_eV": -1.66, "lower_mark_eV": -5.4, "upper_mark_eV": -0.1}, "Sc 3d": {"electrons_per_atom": 1.8, "centre_eV": -1.6, "lower_mark_eV": -5.3, "upper_mark_eV": -0.2}, "Ag 4d": {"electrons_per_atom": 9.7, "centre_eV": -5.26, "lower_mark_eV": -5.7, "upper_mark_eV": -4.7}}, "states_at_the_fermi_level_per_eV_per_atom": 0.71, "mean_states_per_eV_per_atom_in_ranges_from_the_fermi_level": {"−1.5 to 0 eV": 0.6, "−0.3 to 0 eV": 0.77, "0 to 0.3 eV": 0.78, "0 to 1.5 eV": 1.22}, "shares_at_the_fermi_level_percent": {"Sc 3d": 52, "La 5d": 17, "Ag 4d": 4, "La 4f": 2, "the rest": 25}, "states_at_the_fermi_level_per_eV_per_atom_of_its_element": {"La 5d": 0.97, "La 4f": 0.12, "Sc 3d": 0.99, "Ag 4d": 0.057}}, "ground_state": {"method": "r²SCAN", "program": "our DFT code", "energy_above_hull_meV_per_atom": 51, "magnetic_order": "none"}, "notes_on_the_results": {"notes": ["Within 1.5 eV of the Fermi level the density of states, per eV and atom and averaged over about 0.1 eV, is highest (1.82) at +1.15 eV. Within 1.5 eV of the Fermi level it is lowest (0.23) at the lower end of that range."]}, "run_times": {"this_property": ["Our DFT code, r²SCAN single point with density of states (8 atoms, 245 k-points, 1,521-point k-mesh for the density of states): 44 s on 4 vCPUs (AMD EPYC)."]}}